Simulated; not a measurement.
{"formula": "Na2InPuBr6", "space_group": "R3", "property": "magnetic ground state among collinear orders", "method": {"name": "r²SCAN+rVV10", "program": "dft", "known_error": "On compounds of Ce, Yb and the actinides in our tests, it told rightly whether a magnet has a net moment or is an antiferromagnet in 29 of 41, and gave moments to 30 of 43 that have no magnetic order."}, "notes": ["The moments are spins alone, and a site's is that within a sphere whose radius is about 0.4 of its atom's shortest bond.", "The values with spin–orbit coupling rest on a further run, with no atom moved and the spins started along c. All the others leave it out. A small change in an actinide's spin doesn't show that the coupling matters little.", "A partly filled 5f shell has several states in r²SCAN, and a calculation can end in one that is up to 0.1 eV per atom above the lowest, with another gap and another ranking of the magnetic orders.", "The moments on plutonium are the spins alone, without the orbital moment, which opposes the spin and is usually as large or larger. The real moments on plutonium, and their order, may be quite different, or they may vanish. With five 5f electrons plutonium's real moment is about 1 μB at most, and with six it is zero, so a larger spin here doesn't mean a larger real moment.", "r²SCAN puts the filled 5f levels of plutonium too high and the empty ones too low, so the real gap may be much wider than r²SCAN's, as it was by 1.5 to 2 eV in our tests of three dioxides.", "With spin–orbit coupling a gap in r²SCAN+rVV10 is usually too narrow, so it needn't be nearer the real one than the gap without."], "caution": "Some of these results are doubtful; see the notes after them.", "values": {"magnetic_order": "ferromagnetic", "kind_of_order_is_decided_in_this_method": false, "net_moment_μB_per_formula_unit": 5.0, "magnetisation_T": 0.18, "site_moments_μB": {"Pu": 4.81}, "with_spin_orbit": {"sizes_of_spin_moments_μB": {"Pu": 4.64}, "net_spin_moment_μB_per_formula_unit": 4.86}, "without_it_on_the_same_k_points": {"sizes_of_spin_moments_μB": {"Pu": 4.81}, "net_spin_moment_μB_per_formula_unit": 5.0}, "list_of_orders_from_another_structure_or_filling": [{"order": "spins opposed in 2/3 of the Pu–Pu pairs at 7.43 Å and 2/3 at 8.10 Å", "energy_meV_per_magnetic_atom": -29}, {"order": "spins opposed in 2/3 of the Pu–Pu pairs at 7.43 Å and half at 8.10 Å", "energy_meV_per_magnetic_atom": -28}, {"order": "spins opposed in 2/3 of the Pu–Pu pairs at 7.43 Å and 1/3 at 8.10 Å", "energy_meV_per_magnetic_atom": -28}, {"order": "parallel spins", "energy_meV_per_magnetic_atom": 0}]}, "structure": {"cell": {"a": 7.484, "c": 20.307}, "sites": [["Na", "3a", 0, 0, 0], ["Na", "3a", 0, 0, 0.4845], ["In", "3a", 0, 0, 0.1975], ["Pu", "3a", 0, 0, 0.6778], ["Br", "9b", -0.0036, 0.3403, 0.4165], ["Br", "9b", 0.0148, 0.6113, 0.2527]], "relaxed_in": "r²SCAN+rVV10", "starting_structure": "a calculated one from the Alexandria database"}, "ground_state": {"method": "r²SCAN+rVV10", "program": "dft", "energy_above_hull_meV_per_atom": 41}, "notes_on_the_results": {"notes": ["By their coarse meshes of k-points, the list's energies can be several meV off.", "The magnetic order is undecided, since the lowest states are too close to rank with confidence. One of them has opposed spins and no net moment, and the values are for another.", "This is the lowest state found from five collinear starts. The list's distances and energies, per Pu, are from rougher runs with fewer k-points, on the structure to which parallel spins first relaxed. With the two compared states relaxed and with the full k-points, the best other state lies 0.2 meV per Pu higher. The list leaves out further states, from +0.2 up.", "Parallel spins gain 39 meV per Pu by a distortion that changes the crystal's symmetry, to which an opposed order led, and the comparison allows for that. Much of that gain may come from another filling of the f orbitals, and not from the atoms' moves.", "A distortion to a lower symmetry strains the crystal by up to 0.4% and shifts atoms by up to 0.04 Å, which is averaged out in the structure that is given. Before that averaging, Pu has 6 Br at 2.87 to 2.90 Å.", "The list is from before parallel spins gained 39 meV per Pu, so its differences hold much of that gain, and aren't couplings of the spins."]}}